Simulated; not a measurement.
{"molecule": "PbH2", "what": "The cross section and rate for the ionisation of lead dihydride by electrons, with its polarisability, in the gas", "formula": "H2Pb", "about": "Each species is calculated as one molecule in vacuum, in its lowest form found. Molecules are chosen to fill series, and some have never been made.", "series": ["The ions of MH2, in the gas", "The ions of PbX2, in the gas", "The ions of PbHₙ, in the gas"], "method": {"structure": "The lowest form found of the neutral, a singlet, from starts that the learned potential OrbMol-v2 proposed. It was relaxed in ωB97X-D3(BJ), in PySCF.", "cross_section": "The binary-encounter-Bethe (BEB) model of Kim and Rudd (Phys. Rev. A 50, 3954), a formula with no fitted constant, on the binding and kinetic energies of Hartree–Fock orbitals from PySCF 2.15.1. Those are in def2-TZVP. The level with the largest share (94%) of the orbital that ωB97X-D3(BJ)'s ion lacks is moved to ωB97M-V's vertical ionisation energy, as is any that lies above that, and the others keep Hartree–Fock's energies, which are often too deep. The rates depend strongly on those levels, so they're rougher than the peak. It's the total over all the ions that a collision gives, but leaves out excitation followed by autoionisation. Orbitals of like energies are listed together. Atoms beyond Ne have that basis uncontracted, and SBKJC core potentials, after Huo and Kim (Chem. Phys. Lett. 319, 576). Ionisation from those cores is left out. Pb's 5d shell would add 13% to PbF2's peak.", "on_G₀W₀'s_levels": "The same sum, on ωB97X-D3(BJ)'s orbitals in that basis, with their binding energies from PySCF's G₀W₀ (density-fitted, by analytic continuation), and with no level moved. Each estimates a band of the photoelectron spectrum, without spin–orbit coupling, though beyond about 20 eV a real band often breaks up into satellites. Levels that DFT puts deeper than 40 eV only keep DFT's energies, and are marked so. A level's make-up is Löwdin's, in the free atoms' orbitals.", "dipole_and_polarisability": "ωB97M-V without its VV10 term, in PySCF, with all electrons in x2c-TZVPPall and diffuse functions. The polarisability is the electronic part alone, from the dipole in small static fields."}, "checks_against_measurements": ["On 13 measured peak cross sections of main-group molecules (etchants, CO2 and halides of Si, Ga, Ge and Sn), BEB on Hartree–Fock's levels is off by a mean of 1.54 Å² (20.6%), and it misses the limits that were set beforehand (20% in values, 50% in their differences, and 85% of those with the right sign). Its mean signed error is -9.8%, and its largest is 3.71 Å². Its differences between related molecules are 38% off, and 10 of the 11 that are clearly not zero have the right sign. On those 13, BEB on G₀W₀'s levels is off by 22.7%, and misses the limits too. On 7 more (alcohols, oxides of nitrogen and C2H2), which are too few to judge, the two are off by 12.5% and 20.6%, or 16.1% and 19.5% with a rough value for SiMe4.", "The rates, and the cross sections away from the peak, aren't checked.", "On 240 measured photoelectron bands up to 20 eV, of 50 small closed-shell molecules with no metal (matched in order), G₀W₀ is off by a mean of 0.24 eV (1.6%) and at most 1.0 eV, which passes the limit of 3% that was set beforehand. On 58 measured first bands of closed shells, many with heavy atoms, G₀W₀ is off by a mean of 0.15 eV (1.3%) and at most 0.5 eV, which passes the limit of 3% that was set beforehand. Radicals' aren't checked.", "On 16 measured polarisabilities (of hydrides, halides, three metallocenes and OsO4), ωB97M-V is off by a mean of 0.31 Å³ (3.6%), which passes the limit of 6% that was set beforehand, as do its trends. It had no case like this one, so this counts as unchecked."], "vertical_ionisation_energy_eV": {"ωB97M-V": 9.0, "PBE0-D3(BJ)": 8.95, "r²SCAN-D4": 8.92, "B2GP-PLYP-D3(BJ)": 9.01, "CCSD(T)": 9.04}, "Hartree–Fock_orbitals_[binding_eV,kinetic_eV,electrons]": [[8.8, 10.0, 2, "moved to the ionisation energy"], [10.7, 11.3, 2], [17.6, 7.7, 2]], "BEB_cross_section_Å²": {"10 eV": 0.3, "12 eV": 1.13, "15 eV": 2.35, "20 eV": 3.81, "30 eV": 5.33, "50 eV": 5.86, "70 eV": 5.56, "100 eV": 4.94, "200 eV": 3.44, "500 eV": 1.83, "1000 eV": 1.06}, "its_peak": {"eV": 47, "Å²": 5.87}, "BEB_rate_coefficient_for_Maxwellian_electrons_m³_per_s": {"kT = 2 eV": {"value": 4.9e-16, "with_the_methods'_highest_and_lowest_ionisation_energies": [4.8e-16, 5.2e-16]}, "kT = 3 eV": {"value": 3.1e-15, "with_the_methods'_highest_and_lowest_ionisation_energies": [3.1e-15, 3.2e-15]}, "kT = 5 eV": {"value": 1.5e-14, "with_the_methods'_highest_and_lowest_ionisation_energies": [1.5e-14, 1.6e-14]}, "kT = 10 eV": {"value": 5.9e-14, "with_the_methods'_highest_and_lowest_ionisation_energies": [5.9e-14, 6e-14]}}, "on_G₀W₀'s_levels": {"G₀W₀_levels_[binding_eV,kinetic_eV,electrons,make-up]": [[9.0, 10.4, 2, "52% Pb 6p, 30% H 1s"], [10.4, 11.5, 2, "61% H 1s, 37% Pb 6p"], [16.6, 7.7, 2, "72% Pb 6s, 27% H 1s"]], "BEB_cross_section_Å²": {"10 eV": 0.283, "12 eV": 1.17, "15 eV": 2.4, "20 eV": 3.93, "30 eV": 5.49, "50 eV": 6.02, "70 eV": 5.71, "100 eV": 5.06, "200 eV": 3.52, "500 eV": 1.87, "1000 eV": 1.09}, "its_peak": {"eV": 47, "Å²": 6.03}, "BEB_rate_coefficient_for_Maxwellian_electrons_m³_per_s": {"kT = 2 eV": 5e-16, "kT = 3 eV": 3.2e-15, "kT = 5 eV": 1.6e-14, "kT = 10 eV": 6.1e-14}, "agreement": "Its first level, at 9.04 eV, is within 1% of ωB97M-V's vertical ionisation energy without its spin–orbit shift. Its peak is 3% above that on Hartree–Fock's levels, and its rate at kT = 3 eV is 2% above theirs."}, "in_ωB97M-V": {"dipole_moment_D": 1.44, "mean_polarisability_Å³": 7.44}, "atoms_in_ωB97X-D3(BJ)_Å": "Pb 0.000 0.000 0.000; H -1.632 -0.803 0.200; H 0.551 -1.353 -1.102", "run_times": ["ωB97X-D3(BJ) relaxations of a neutral species, with its vibrations, and its single points in four functionals and with spin–orbit coupling, and its ions at that structure, its Hartree–Fock orbitals and its dipole in small fields, in PySCF (3 atoms): 126 s on 4 vCPUs (AMD EPYC).", "ωB97X-D3(BJ) single points of a neutral and its cation, with the neutral's Hartree–Fock orbitals and G0W0 levels, in PySCF (3 atoms): 9 s on 4 vCPUs (AMD EPYC)."]}